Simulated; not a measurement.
{"formula": "Ti3Zn4", "space_group": "R-3", "property": "Bader charges", "method": {"name": "r²SCAN, with Bader's analysis of the density", "program": "our DFT code", "known_error": "In our tests on over 100 crystals, our DFT code's and VASP's mean charges of an element differed by 0.01 e in the median, and by about 0.3 e at most, in perchlorates, where our DFT code's match a calculation with all the electrons."}, "notes": ["Sites are numbered by element in the order of the structure's list, and are given only where an element's atoms differ by 0.05 e or more.", "A Bader charge is not an oxidation state: in a salt it's usually smaller, and in an alloy it also counts how the atoms share the space.", "Our own script averages the atoms' charges, and gives any maximum of the density on a bond between two like atoms of a non-metal or metalloid to those atoms.", "Electrons between the atoms, as in an electride, count as an atom's unless the density has a maximum there."], "values": {"mean_charges_e": {"Ti": 1.09, "Zn": -0.82}, "charges_of_unlike_sites_e": {"Zn1": -0.86, "Zn2": -0.1, "Zn3": -0.93}, "mean_basin_volumes_Å3": {"Ti": 12.0, "Zn": 17.4}}, "structure": {"cell": {"a": 11.618, "c": 5.41}, "sites": [["Ti", "18f", 0.0437, 0.2342, 0.1696], ["Zn", "3a", 0, 0, 0], ["Zn", "3b", 0, 0, 0.5], ["Zn", "18f", 0.0459, 0.2353, 0.6628]], "relaxed_in": "r²SCAN", "starting_structure": "a calculated one from the Alexandria database"}, "ground_state": {"method": "r²SCAN", "program": "our DFT code", "energy_above_hull_meV_per_atom": 84, "magnetic_order": "none"}, "run_times": {"this_property": ["Our DFT code, r²SCAN single point with Bader charges (14 atoms, 490 k-points): 28 s on 16 vCPUs (Intel Xeon)."]}}